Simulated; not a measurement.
{"series": "Knocking atoms off bare Al(111), then modified (added Cl: 6 in the cell, or 7.3 per nm²), along the normal", "what_changes": "the kicked atoms", "about": "These values are gathered from the members' own records, and the series may have further members that aren't given here. A pair of members is compared in the methods that have both. The methods disagree on it if two put it in opposite orders, each by more than any stated margin, and it's otherwise too close to tell if one is within that margin. Signs are counted likewise. A percentage is null where the mean size is within the margin. Agreement between methods doesn't show that they're right.", "quantities": [{"quantity": "the least kick that takes it off, in eV", "methods_and_checks": ["Molecular dynamics in r²SCAN in VASP, on few k-points, with each threshold found to within 3%. Where surfaces are compared, each has one site, chosen for its few bonds to the host, and beside a foreign atom if any is. It needn't be the easiest site. A group's atoms all get the same velocity, and the threshold for a recoil of just one of them could be quite different. A sample was searched again in other functionals. Three thresholds in r²SCAN were checked against electron-beam damage. A threshold's largest part is the energy to free an atom, which was checked by 24 elements' cohesive energies, without zero-point or spin–orbit terms. In r²SCAN those are a mean of 0.36 eV (6%) off, and the differences between elements 0.51 eV (25%), of which 94% have the right sign. The three thresholds meet the marks that were set beforehand, but those differences miss theirs, of 20%, so a comparison between elemental solids is rough."], "members": [{"member": "AlCl from atom 56, with 9 bonds to Al", "note": "Its own record lists doubts.", "r²SCAN": 3.43}, {"member": "AlCl₂ from atom 51, with 2 bonds to Cl", "note": "AlCl₄ leaves. Its own record lists doubts.", "r²SCAN": 6.6}, {"member": "Cl from atom 63, with 1 bond to Al", "note": "Its own record lists doubts.", "r²SCAN": 6.39}]}, {"quantity": "the frozen removal energy, in eV", "methods_and_checks": ["In VASP, on few k-points. The energy to take the kicked atoms far away with every atom frozen, theirs and the slab's, as single points on the r²SCAN structure. The slab and the free atoms are each neutral, and each the lowest that a few starting spins led to. The other methods start from r²SCAN's electronic states, and only rVV10 has long-range dispersion. Nothing relaxes, so it's more than a desorption energy. It can't be measured."], "members": [{"member": "AlCl from atom 56, with 9 bonds to Al", "note": "Its own record lists doubts.", "r²SCAN": 2.63, "r²SCAN+rVV10": 2.95, "PBEsol": 2.76, "RPBE": 1.73}, {"member": "AlCl₂ from atom 51, with 2 bonds to Cl", "note": "Its own record lists doubts.", "r²SCAN": 4.18, "r²SCAN+rVV10": 4.44, "PBEsol": 4.2, "RPBE": 3.37}, {"member": "Cl from atom 63, with 1 bond to Al", "note": "Its own record lists doubts.", "r²SCAN": 5.05, "r²SCAN+rVV10": 5.39, "PBEsol": 5.27, "RPBE": 4.91}], "agreement": {"margin": 0.1, "all methods": {"on_each_member's_sign": {"agree": 3, "disagree": 0}, "on_each_pair's_order": {"agree": 3, "disagree": 0}}, "r²SCAN+rVV10 against r²SCAN": {"on_each_member's_sign": {"agree": 3, "disagree": 0}, "on_each_pair's_order": {"agree": 3, "disagree": 0}, "mean_difference": 0.307, "mean_absolute_difference_as_percent_of_the_mean_size": 7.8, "mean_absolute_difference_in_changes_between_members_as_percent_of_their_mean_size": 3.3}, "PBEsol against r²SCAN": {"on_each_member's_sign": {"agree": 3, "disagree": 0}, "on_each_pair's_order": {"agree": 3, "disagree": 0}, "mean_difference": 0.123, "mean_absolute_difference_as_percent_of_the_mean_size": 3.1, "mean_absolute_difference_in_changes_between_members_as_percent_of_their_mean_size": 8.3}, "RPBE against r²SCAN": {"on_each_member's_sign": {"agree": 3, "disagree": 0}, "on_each_pair's_order": {"agree": 3, "disagree": 0}, "mean_difference": -0.617, "mean_absolute_difference_as_percent_of_the_mean_size": 15.6, "mean_absolute_difference_in_changes_between_members_as_percent_of_their_mean_size": 31.4}}}]}